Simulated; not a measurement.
{"formula": "C3H6N10O2", "space_group": "Pc", "property": "refractive index and optical absorption", "method": {"name": "r²SCAN+rVV10 by independent particles, moved to HSE06's gap, without excitons, local fields, phonons or spin–orbit coupling", "program": "dft", "known_error": "In our tests on three crystals of molecules or rare-gas atoms the refractive index was 6 to 9% too high, partly because their relaxed cells are denser than the measured ones."}, "notes": ["Local fields, which are strong in a molecule or a molecular ion, would lower the index most along its bonds, and can halve the birefringence, though they hardly changed a carbonate's.", "The onsets rest on HSE06's gap, which is too narrow in such crystals, and leave out excitons, which lower a real edge and so take back much of that error, or reverse it. In our two tests, that gap lay 0.3 and 0.4 eV above the measured edge of absorption.", "Coordinates of k are in the reciprocal axes of the conventional cell.", "The remaining notes are on the crystal's structure and ground state.", "In a crystal of molecules, the gap in r²SCAN+rVV10 was typically 35 to 45% narrower than by G₀W₀ in our tests."], "values": {"refractive_index_at_long_wavelengths": 1.83, "electronic_permittivity": 3.35, "refractive_index_at_589_nm": 1.92, "refractive_index_at_589_nm_by_polarisation": {"at 21° from a": 1.49, "along b": 1.99, "at 17° from c": 2.2}, "birefringence_at_long_wavelengths": 0.601, "birefringence_at_589_nm": 0.71, "abbe_number": 10, "onset_of_direct_absorption_at_1_per_μm_eV": 3.34, "onset_above_band_gap_eV": 0.0, "onset_of_direct_absorption_at_10_per_μm_eV": 3.38, "direct_absorption_at_589_nm_per_μm": 0, "efficiency_of_an_ideal_solar_cell_0.5_μm_thick_by_direct_absorption_percent": 2.0}, "structure": {"cell": {"a": 3.443, "b": 9.457, "c": 12.733, "beta": 93.41}, "sites": [["C", "2a", 0, 0.172, 0], ["C", "2a", 0.0916, 0.2233, 0.9013], ["C", "2a", 0.6077, 0.2968, 0.3323], ["H", "2a", 0.4041, 0.0943, 0.3369], ["H", "2a", 0.4285, 0.2515, 0.4776], ["H", "2a", 0.6185, 0.1417, 0.2225], ["H", "2a", 0.6234, 0.4207, 0.4643], ["H", "2a", 0.8206, 0.365, 0.1973], ["H", "2a", 0.8726, 0.484, 0.3049], ["O", "2a", 0.1747, 0.0562, 0.4838], ["O", "2a", 0.9008, 0.0078, 0.126], ["N", "2a", 0.0257, 0.0347, 0.0392], ["N", "2a", 0.2376, 0.149, 0.8187], ["N", "2a", 0.3218, 0.2223, 0.7425], ["N", "2a", 0.4157, 0.275, 0.6689], ["N", "2a", 0.5097, 0.1708, 0.2913], ["N", "2a", 0.5422, 0.326, 0.4318], ["N", "2a", 0.7593, 0.3939, 0.2715], ["N", "2a", 0.8744, 0.3926, 0.995], ["N", "2a", 0.8664, 0.2816, 0.0558], ["N", "2a", 1.0077, 0.3606, 0.8998]], "relaxed_in": "r²SCAN+rVV10", "starting_structure": "a measured one from the Crystallography Open Database"}, "ground_state": {"method": "r²SCAN+rVV10", "program": "dft", "energy_above_hull_meV_per_atom": 379, "magnetic_order": "none"}, "notes_on_the_results": {"notes": ["Every transition is moved up by 0.81 eV, which makes the least direct gap 3.34 eV, as in HSE06. That is also its band gap.", "The transition across r²SCAN+rVV10's least direct gap, at the zone-boundary point k = (0.5, 0.5, 0), is weak: its Kane energy 2|p|²/m is 0.32 eV, as a mean over polarisations. The first transition at that point whose mean Kane energy is 1 eV or more lies 1.83 eV higher. But absorption is strong just above that gap, so the transition across the least direct gap doesn't describe the edge.", "Some polarisation reaches 1 per μm at 3.34 eV, and at 3.62 eV all of them do, a spread of 0.28 eV. The first polarisation lies at 6° from c and the last at 15° from a, 85° apart.", "Up to 10 eV, the mean ε₂, smoothed by 0.1 eV, has 7 peaks, of which the lowest in energy and the most prominent are 4.5 at 3.5 eV, 5.2 at 5.5 eV, 2.1 at 6.7 eV and 6.4 at 7.6 eV.", "The remaining notes are on the crystal's structure and ground state.", "Its volume ends 5% smaller than in the measured structure from which it began. The calculation leaves out thermal and zero-point expansion."]}, "run_times": {"this_property": ["HSE06 single point with band energies (42 atoms, 24 k-points, bands at 5 k-points): 47 s on 16 vCPUs (AMD EPYC).", "r²SCAN+rVV10 single point with independent-particle optics (42 atoms, 48 k-points, 181 bands, k·p interpolation between the k-points): 37 s on 16 vCPUs (AMD EPYC).", "r²SCAN+rVV10 single point with independent-particle optics (42 atoms, 48 k-points, 1 k-point for the optics, 59 empty bands): 30 s on 16 vCPUs (AMD EPYC).", "Together these used 30 vCPU-minutes."]}}